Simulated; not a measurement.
{"formula": "BaYMn2O5", "space_group": "P4/nmm", "property": "band gap", "method": {"name": "HSE06, without phonons or spin–orbit coupling", "program": "dft", "known_error": "In our tests on 44 magnetic insulators of 3d metals, HSE06 missed the measured gap, mostly an edge of absorption, by 0.7 eV on average, and was usually too wide."}, "notes": ["Those differ slightly, which adds to the error of any difference between the runs, and can by itself fail a check.", "HSE06's band edges were sought on its k-mesh, at points where the ground state's bands lie at or near their edges, and where its own levels pointed to a narrower gap. So a place that symmetry doesn't fix is usually taken from those bands, and is only rough.", "HSE06 can hold up moments and open a false gap in a compound that is really a metal, as many with one d electron or a mixed valence are.", "Coordinates of k are in the reciprocal axes of the conventional cell.", "The remaining notes are on the crystal's structure and ground state.", "r²SCAN+U can choose the wrong magnetic order, or give one to a crystal that really has none."], "caution": "The crystal's structure or ground state is in some doubt; see the notes after the results.", "values": {"band_gap_eV": 0.83, "gap_type": "indirect", "valence_top_at": "X", "conduction_bottom_at": "M", "least_direct_gap_eV": 1.94, "least_direct_gap_at": "near k = (0.5, 0.33, 0)", "sizes_of_the_largest_moments_within_atomic_spheres_μB": {"Mn": 3.93}}, "measured": ["Measured: ordered moment 2.91 μB (for Mn, powder neutron diffraction).", "Measured: ordered moment 3.91 μB (for Mn, powder neutron diffraction)."], "structure": {"origin_choice": 2, "cell": {"a": 5.564, "c": 7.611}, "sites": [["Ba", "2a", 0.75, 0.25, 0], ["Y", "2b", 0.75, 0.25, 0.5], ["Mn", "2c", 0.25, 0.25, 0.2604], ["Mn", "2c", 0.25, 0.25, 0.7253], ["O", "2c", 0.25, 0.25, 0.9952], ["O", "8j", 0.0063, 0.0063, 0.6841]], "relaxed_in": "r²SCAN+U (U = 1.7 eV on Mn)", "starting_structure": "a measured one from the Crystallography Open Database"}, "ground_state": {"method": "r²SCAN+U", "program": "dft", "energy_above_hull_meV_per_atom": 0, "band_gap_eV": 0.0, "magnetic_order": "antiferromagnetic", "kind_of_order_is_decided_in_this_method": false}, "notes_on_the_results": {"notes": ["The structure was relaxed as a metal's, since r²SCAN+U leaves it no gap.", "The remaining notes are on the crystal's structure and ground state.", "The Mn ions lie on a symmetry axis and, by a rough count from the net moment, may have their d level partly filled, and no run started from a Jahn–Teller distortion that alternates from ion to ion. So r²SCAN+U could have missed a gap that needs such a distortion, or an order of the orbitals or charges.", "The crystal comes out as a metal with its U, which suits insulators: a U favours moments, and an order of charges or orbitals that would open a gap can be missed."]}, "run_times": {"this_property": ["HSE06 single point with band energies, 5 runs (18 atoms, 64 k-points, spin-polarised): from 2.3 min (bands at 1 k-point) to 2.8 min (bands at 8 k-points) on 16 vCPUs (AMD EPYC), summing to 12 min.", "PBEsol+U single point, 2 runs (18 atoms, 18 k-points, spin-polarised): 8 s each on 4 vCPUs (AMD EPYC).", "PBEsol+U search for the lowest filling of the orbitals (18 atoms, 18 k-points, spin-polarised, light settings): 8 s on 4 vCPUs (AMD EPYC).", "HSE06 single point with band energies (18 atoms, 64 k-points, bands at 1 k-point, spin-polarised): 3.6 min on 16 vCPUs (AMD EPYC).", "Together these used 4.3 vCPU-hours."]}}